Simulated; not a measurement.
{"formula": "ZrTiCu2Ge4", "space_group": "P4mm", "property": "electric field gradients and quadrupole couplings", "method": {"name": "r²SCAN", "program": "dft", "known_error": "In our tests on 74 crystals, 83 quadrupole couplings of various elements lay typically 10% from the measured ones, and within 25% four times in five, though small ones can be far off."}, "notes": ["The gradients are for atoms at rest. Vzz is the tensor's principal value of largest size. A coupling is the size of eQVzz/h, for the isotope's tabulated quadrupole moment Q (Stone, IAEA, INDC(NDS)-0833, 2021). A site's number counts its element's sites in the structure's order."], "caution": "Some of these results are doubtful; see the notes after them.", "structure": {"cell": {"a": 3.734, "c": 8.998}, "sites": [["Zr", "1a", 0, 0, 0], ["Ti", "1b", 0.5, 0.5, 0.4717], ["Cu", "2c", 0.5, 0, 0.7254], ["Ge", "1a", 0, 0, 0.5476], ["Ge", "1b", 0.5, 0.5, 0.9034], ["Ge", "2c", 0.5, 0, 0.245]], "relaxed_in": "r²SCAN", "starting_structure": "a calculated one from the Open Quantum Materials Database"}, "values": {"sites": {"Zr": {"Vzz_1e21_V_per_m2": 1.32, "asymmetry": 0.0, "isotope": "91Zr", "quadrupole_coupling_size_MHz": 5.62, "highest_NQR_line_MHz": 1.69}, "Ti": {"Vzz_1e21_V_per_m2": -1.34, "asymmetry": 0.0, "isotope": "49Ti", "quadrupole_coupling_size_MHz": 8.0, "highest_NQR_line_MHz": 1.71}, "Cu": {"Vzz_1e21_V_per_m2": 1.02, "asymmetry": 0.85, "Vzz_axis": "along c", "isotope": "63Cu", "quadrupole_coupling_size_MHz": 5.41, "highest_NQR_line_MHz": 3.01}, "Ge1": {"Vzz_1e21_V_per_m2": 9.73, "asymmetry": 0.0, "isotope": "73Ge", "quadrupole_coupling_size_MHz": 46.1, "highest_NQR_line_MHz": 7.69}, "Ge2": {"Vzz_1e21_V_per_m2": 9.83, "asymmetry": 0.0, "isotope": "73Ge", "quadrupole_coupling_size_MHz": 46.6, "highest_NQR_line_MHz": 7.77}, "Ge3": {"Vzz_1e21_V_per_m2": -11.4, "asymmetry": 0.13, "isotope": "73Ge", "quadrupole_coupling_size_MHz": 53.8, "highest_NQR_line_MHz": 8.96}}}, "ground_state": {"method": "r²SCAN", "program": "dft", "energy_above_hull_meV_per_atom": 15, "magnetic_order": "none"}, "notes_on_the_results": {"notes": ["By Löwdin's projections, Cu's d orbitals hold 9.70 electrons, and dxy + dx²−y² − (dxz + dyz)/2 − dz² is +0.03, with z along the axis of Vzz. These counts move charge from anions to cations, so they compare only between sites with like neighbours, and to about 0.03 electron. A positive imbalance makes Vzz more positive, but uneven p orbitals, which aren't counted, often outweigh it.", "At Zr, Ti, Ge1, Ge2 and Ge3, a coarser mesh of k-points may change the gradient by up to a quarter, or by 0.04 × 10²¹ V/m² where it is small.", "Where the asymmetry is near 1, Vzz's sign and axis say little."]}, "run_times": {"this_property": ["r²SCAN single point with electric field gradients (8 atoms, 3,072 k-points): 25 s on 16 vCPUs (AMD EPYC).", "r²SCAN single point with electric field gradients (8 atoms, 1,440 k-points): 54 s on 4 vCPUs (AMD EPYC).", "r²SCAN single point (8 atoms, 726 k-points): 44 s on 4 vCPUs (AMD EPYC).", "Together these used 13 vCPU-minutes."]}}